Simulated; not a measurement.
{"material": "amorphous Ta₉₀Pb₁₀ oxide", "family": "optical oxide films and glasses", "design": {"base": "Ta", "second": "Pb", "second_percent": 10, "third": null, "third_percent": 0, "fourth": null, "fourth_percent": 0}, "nominal_atomic_percent": {"O": 70.15, "Pb": 2.99, "Ta": 26.87}, "method": "One cell of this glass, which learned potentials quenched from the melt and DFT then relaxed. One cell's values scatter about the glass's. Springs kept the hot anions from pairing. So fast a quench leaves more disorder than a real glass has, and the composition may really crystallise or unmix. VASP then calculated the cells in r²SCAN+rVV10 at one k-point, without spin. A cell counts as relaxed if no force is over 0.15 eV/Å. A learned potential proposes how the ions follow a strain or a field, and directions in which it slides are pinned. That can leave one cell's modulus a fifth too high. The moduli are Voigt's averages, an upper bound. Neighbours are counted within 1.32 times the cation's usual distance to its three nearest anions, and their means are over the cations. The mean bond length averages each kind of bond's median. The formation energy is from the elements' crystals and molecules, whose runs had their own cutoff and k-meshes, with no correction. The electrons' responses are plain r²SCAN's. The spectrum is of independent electrons on a finer mesh, with the empty bands raised by HSE06's shift. Tauc's line is fitted where α is 30,000 to 200,000 per cm, and no gap is given where it ends well below the cells' lowest transitions. The index is at 633 nm, from ε∞ in a finite field, with that spectrum's dispersion.", "check_against_measurements": {"summary": "Against measurements on dense films and bulk glasses of oxides and oxynitrides, this method's mean error, and its root-mean-square error in a change, were: density 1% low and 5% (45 cases); Young's modulus 18% low and 21% (29 cases); index 1% high and 3% (34 cases); dielectric constant κ 3% low and 37% (76 cases); Tauc gap 13% low and 23% (31 cases, and 1 with no value). Over amorphous materials of all sorts, they were 1% high and 2% for 50 bond lengths, and 1% high and 13% for 53 coordination numbers. No formation energy or thermal conductivity was compared.", "properties": {"density": {"bar": "met", "least_change_taken_as_resolved": "12%"}, "Young's modulus": {"bar": "missed, with an error in a change of 21% (23% among films), against a bar of 11% and 64% for predicting no change", "least_change_taken_as_resolved": "26%"}, "refractive index": {"bar": "missed, with an error in a change of 4.1% among films, against a bar of 3.5% and 19% for predicting no change", "least_change_taken_as_resolved": "7%"}, "dielectric constant κ": {"bar": "missed, with an error in a change of 37% (45% among films), against a bar of 15% and 90% for predicting no change", "least_change_taken_as_resolved": "57%"}, "Tauc gap": {"bar": "missed, with an error in a change of 23%, against a bar of 9% and 39% for predicting no change", "least_change_taken_as_resolved": "26%"}, "mean bond length": {"bar": "missed, with an error in a change of 2.7% among films, against a bar of 2% and 22% for predicting no change", "least_change_taken_as_resolved": "4%"}, "mean coordination number": {"bar": "missed, with an error in a change of 13% (15% among films), against a bar of 10% and 69% for predicting no change", "least_change_taken_as_resolved": "17%"}}}, "atoms_in_the_cell": {"O": 68, "Pb": 3, "Ta": 26}, "density_g_per_cm3": 7.181, "youngs_modulus_gpa": 56.653, "mean_coordination": 5.517, "mean_bond_length_angstrom": 2.033, "formation_energy_ev_per_atom": -2.908, "static_dielectric_constant": 14.948, "refractive_index": 2.041, "tauc_gap_ev": 4.669, "bulk_modulus_gpa": 39.153, "shear_modulus_gpa": 22.502, "electronic_dielectric_constant": 3.992, "hse06_gap_between_levels_at_gamma_ev": 4.517, "failures": [], "structure_from_the_learned_potential": {"cubic_cell_side_angstrom": 11.404, "positions_angstrom": {"O": [[7.302, 8.463, 1.674], [4.45, 5.038, 9.831], [8.265, 1.078, 0.192], [5.847, 9.79, 4.097], [3.463, 1.09, 3.12], [2.792, 8.535, 9.926], [11.279, 9.279, 5.393], [3.253, 1.536, 7.134], [11.248, 8.072, 0.994], [4.827, 0.298, 5.221], [9.346, 5.76, 2.526], [10.245, 4.006, 10.742], [1.79, 3.711, 11.112], [11.032, 6.598, 6.503], [8.73, 1.915, 7.878], [9.657, 11.044, 2.305], [6.433, 0.577, 9.223], [0.474, 9.991, 2.943], [4.402, 3.006, 4.959], [3.964, 2.746, 0.156], [10.147, 0.51, 9.874], [6.915, 1.874, 5.283], [6.002, 7.077, 10.764], [9.786, 4.544, 7.921], [3.376, 6.749, 4.622], [3.015, 5.39, 1.821], [7.126, 5.376, 8.665], [8.021, 3.613, 1.395], [9.777, 8.265, 3.4], [2.184, 6.071, 10.814], [10.38, 8.99, 8.112], [4.122, 7.045, 8.005], [10.661, 0.493, 4.885], [4.941, 5.177, 6.406], [5.506, 2.408, 2.3], [0.479, 9.602, 10.37], [6.608, 9.534, 10.527], [6.106, 3.067, 7.534], [3.942, 8.935, 6.203], [7.27, 0.639, 3.053], [11.223, 5.503, 1.003], [5.326, 4.907, 0.955], [7.674, 3.007, 9.823], [9.808, 2.435, 2.906], [2.411, 8.003, 1.126], [6.727, 10.617, 6.709], [9.215, 9.075, 10.954], [8.478, 10.392, 4.741], [6.346, 4.694, 3.892], [8.506, 6.322, 11.322], [2.667, 11.356, 1.027], [1.911, 4.879, 6.291], [5.359, 0.098, 0.77], [0.065, 6.796, 9.947], [2.389, 11.142, 4.826], [0.79, 1.282, 2.77], [1.563, 9.74, 7.666], [1.976, 7.423, 7.116], [8.379, 10.535, 8.859], [7.811, 4.326, 6.155], [10.811, 3.624, 5.475], [1.564, 2.4, 4.917], [4.854, 7.42, 2.486], [1.058, 6.838, 3.347], [0.813, 4.406, 8.573], [3.155, 9.393, 3.156], [4.535, 10.141, 8.576], [6.495, 8.117, 8.326]], "Pb": [[6.78, 7.658, 3.7], [4.603, 2.041, 8.906], [4.532, 9.365, 0.472]], "Ta": [[10.167, 10.047, 3.944], [9.342, 4.926, 0.763], [8.67, 1.153, 2.002], [6.828, 0.029, 4.953], [5.686, 6.412, 9.061], [8.225, 1.187, 9.599], [3.479, 4.675, 0.045], [0.53, 4.894, 10.365], [6.089, 3.663, 5.702], [3.219, 1.615, 5.329], [1.894, 11.17, 2.771], [3.18, 8.894, 8.116], [1.214, 7.923, 10.985], [6.521, 10.024, 8.508], [0.274, 8.408, 6.921], [10.881, 6.988, 2.431], [6.317, 4.002, 2.174], [10.171, 10.064, 9.699], [4.155, 1.29, 1.339], [4.03, 9.988, 4.725], [7.595, 8.137, 11.349], [3.049, 7.06, 2.673], [8.074, 3.728, 8.0], [11.355, 4.783, 6.861], [11.189, 2.095, 4.248], [3.295, 6.101, 6.333]]}}, "structure_relaxed_by_dft": {"cubic_cell_side_angstrom": 11.404, "positions_angstrom": {"O": [[7.244, 8.459, 1.607], [4.455, 4.983, 9.817], [8.227, 1.052, 0.167], [5.795, 9.949, 3.999], [3.635, 0.841, 3.194], [2.803, 8.545, 9.883], [11.155, 9.293, 5.372], [3.176, 1.676, 7.209], [11.272, 8.041, 0.968], [4.807, 0.314, 5.428], [9.361, 5.715, 2.575], [10.242, 3.954, 10.801], [1.804, 3.708, 11.151], [11.045, 6.575, 6.525], [8.749, 1.894, 7.858], [9.623, 11.111, 2.26], [6.44, 0.534, 9.179], [0.447, 10.013, 2.908], [4.372, 3.055, 5.0], [3.967, 2.734, 0.213], [10.143, 0.484, 9.88], [6.863, 1.923, 5.294], [5.985, 7.041, 10.684], [9.78, 4.549, 7.956], [3.419, 6.626, 4.593], [3.034, 5.416, 1.836], [7.17, 5.37, 8.677], [7.986, 3.517, 1.471], [9.728, 8.309, 3.302], [2.209, 6.067, 10.838], [10.386, 8.937, 8.115], [4.038, 7.032, 8.03], [10.638, 0.532, 4.809], [4.998, 5.223, 6.563], [5.399, 2.479, 2.391], [0.49, 9.594, 10.373], [6.609, 9.472, 10.454], [6.109, 3.063, 7.558], [4.008, 8.905, 6.149], [7.311, 0.803, 3.071], [11.217, 5.48, 1.023], [5.341, 4.933, 0.956], [7.664, 2.966, 9.818], [9.946, 2.516, 2.781], [2.443, 8.03, 1.111], [6.801, 10.604, 6.672], [9.22, 8.991, 10.92], [8.422, 10.421, 4.644], [6.31, 4.753, 3.938], [8.464, 6.237, 11.402], [2.684, 11.355, 1.043], [1.922, 4.853, 6.36], [5.418, 0.125, 0.736], [0.093, 6.767, 9.944], [2.342, 11.172, 4.89], [0.892, 1.319, 2.761], [1.554, 9.74, 7.623], [1.994, 7.466, 6.98], [8.39, 10.493, 8.851], [7.824, 4.314, 6.163], [10.822, 3.603, 5.504], [1.593, 2.431, 4.89], [4.853, 7.499, 2.475], [1.056, 6.898, 3.339], [0.797, 4.367, 8.62], [3.072, 9.349, 3.233], [4.539, 10.159, 8.491], [6.437, 8.078, 8.242]], "Pb": [[6.778, 7.769, 3.699], [4.623, 2.055, 8.973], [4.589, 9.331, 0.494]], "Ta": [[10.131, 10.094, 3.87], [9.333, 4.844, 0.839], [8.676, 1.267, 1.951], [6.799, 0.073, 4.943], [5.667, 6.355, 8.985], [8.238, 1.141, 9.57], [3.495, 4.667, 0.057], [0.517, 4.878, 10.413], [6.076, 3.704, 5.73], [3.218, 1.637, 5.408], [1.905, 11.156, 2.786], [3.185, 8.895, 8.064], [1.253, 7.918, 10.969], [6.52, 9.988, 8.465], [0.255, 8.413, 6.87], [10.871, 6.996, 2.422], [6.282, 4.029, 2.223], [10.181, 10.031, 9.69], [4.189, 1.249, 1.372], [3.997, 10.058, 4.735], [7.599, 8.067, 11.302], [3.048, 7.084, 2.694], [8.074, 3.705, 8.011], [11.356, 4.759, 6.905], [11.22, 2.139, 4.21], [3.294, 6.081, 6.346]]}}, "run_times": ["melt and quench on the learned potential PET-MAD-S 1.6 (with VASP's single points, to correct its pressure), 6 runs (97 to 104 atoms): 4,059 to 12,273 s each on 4 vCPUs (AMD EPYC, Intel Xeon).", "r²SCAN+rVV10 relaxation in VASP, 6 runs (97 to 104 atoms): 408 to 1,524 s each on 16 vCPUs (AMD EPYC, Intel Xeon).", "r²SCAN response to a field in VASP, 4 runs (97 atoms): 2,048 to 4,101 s each on 16 vCPUs (AMD EPYC, Intel Xeon).", "r²SCAN+rVV10 force constants in VASP, 4 runs (97 atoms): 886 to 1,241 s each on 16 vCPUs (AMD EPYC).", "r²SCAN+rVV10 elastic constants in VASP, 6 runs (97 to 104 atoms): 1,215 to 1,463 s each on 16 vCPUs (AMD EPYC, Intel Xeon).", "HSE06 levels in VASP, 4 runs (97 atoms): 246 to 427 s each on 16 vCPUs (AMD EPYC).", "r²SCAN optical spectrum in VASP, 4 runs (97 atoms): 481 to 1,213 s each on 16 vCPUs (AMD EPYC, Intel Xeon).", "r²SCAN response to a field in VASP (again, by damped steps, as the Born charges had missed their sum rule) (97 atoms): 4,143 s on 16 vCPUs (AMD EPYC)."]}